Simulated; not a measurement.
{"formula": "LiScS2", "space_group": "R-3m", "property": "infrared spectrum", "method": {"name": "r²SCAN, from the harmonic vibrations at Γ and the Born charges", "program": "dft", "known_error": "In our tests of r²SCAN on 200 measured infrared and Raman lines of 41 crystals, half of the frequencies were within 1.6% and nine in ten within 7%, soft ones worst, but no intensity was compared with a measurement."}, "notes": ["By symmetry, the optical modes are A1g + Eg, seen in Raman spectra alone; and 2A2u + 2Eu, seen in infrared spectra alone.", "Only a few kinds of bond are examined in naming a mode's motion, so it may also stretch others.", "The lines are at their harmonic, transverse frequencies. Stability away from Γ wasn't calculated. Intensities are areas, averaged over directions and for a mole of the formula as it's written. A relative one has the largest as 100, and is null where symmetry forbids the line. Brackets give the direction of the field that is absorbed. Only the main shares of the kinetic energy are given.", "The remaining notes are on the crystal's structure and ground state.", "The gap in r²SCAN is typically 20 to 30% too narrow, by our tests."], "values": {"infrared_active_lines": 4, "strongest_line_cm-1": 228, "its_intensity_km_per_mol": 2081, "total_intensity_km_per_mol": 2871, "highest_polar_longitudinal_frequency_cm-1": 404, "lines": [{"frequency_cm-1": 180, "symmetry": "Eu (⊥ c)", "relative_intensity": 2, "raman_active": false, "kinetic_energy": "Li 84%, Sc 16%", "motion": "stretches Li–S"}, {"frequency_cm-1": 219, "symmetry": "Eg", "relative_intensity": null, "raman_active": true, "kinetic_energy": "S 100%"}, {"frequency_cm-1": 228, "symmetry": "Eu (⊥ c)", "relative_intensity": 100, "raman_active": false, "kinetic_energy": "Sc 46%, S 45%", "motion": "stretches Sc–S"}, {"frequency_cm-1": 229, "symmetry": "A2u (∥ c)", "relative_intensity": 36, "raman_active": false, "kinetic_energy": "Li 70%, S 24%", "motion": "stretches Li–S"}, {"frequency_cm-1": 305, "symmetry": "A1g", "relative_intensity": null, "raman_active": true, "kinetic_energy": "S 100%"}, {"frequency_cm-1": 372, "symmetry": "A2u (∥ c)", "relative_intensity": 0, "raman_active": false, "kinetic_energy": "Sc 55%, Li 24%, S 21%", "motion": "stretches Sc–S"}]}, "structure": {"cell": {"a": 3.691, "c": 18.228}, "sites": [["Li", "3a", 0, 0, 0], ["Sc", "3b", 0, 0, 0.5], ["S", "6c", 0, 0, 0.2466]], "relaxed_in": "r²SCAN", "starting_structure": "a calculated one from the Materials Project"}, "ground_state": {"method": "r²SCAN", "program": "dft", "energy_above_hull_meV_per_atom": 0, "magnetic_order": "none"}, "notes_on_the_results": {"notes": ["The Born charges, as means over directions and each element's atoms, are 1.39 for Li, 3.53 for Sc and −2.46 for S. A line's dipole needn't follow from the mean Born charges, since their principal values run from 1.19 to 1.79 for Li, from 1.98 to 4.31 for Sc and from −2.75 to −1.89 for S."]}, "run_times": {"this_property": ["r²SCAN DFPT Γ-point phonons, permittivity and Born charges with their ground state (4 atoms, 242 k-points, 512-point k-mesh for the density and further k-points of its own for the field's response): 33 s on 4 vCPUs (Intel Xeon)."]}}